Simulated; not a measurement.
{"formula": "UPdPt6", "space_group": "P4/mmm", "property": "plasma frequency and Fermi velocity", "method": {"name": "r²SCAN", "program": "The DFT code and BoltzTraP2 26.3.1", "known_error": "In our tests on 28 metals, its plasma frequencies missed the measured ones by 13% in the median and were mostly too high, most of all in the magnets Fe and FeSn, at 1.7 and 2.6 times the measured."}, "notes": ["BoltzTraP2 interpolated the bands from 2376 irreducible k-points. The sums over the Fermi surface are at 300 K, without spin–orbit coupling, averaged over magnetic domains. The plasma frequency is Drude's, unscreened. All electrons are taken to have one mean free path λ, which isn't calculated. Correlations that make electrons heavier are left out.", "In reality an actinide's 5f bands are much changed by spin–orbit coupling and by correlation, which are left out, so these figures are only a rough guide wherever those bands reach the Fermi level.", "These are the figures of the magnetic order that is given, and can change much with that order.", "The remaining notes are on the crystal's structure and ground state.", "A partly filled 5f shell has several states in r²SCAN, and a calculation can end in one that is up to 0.1 eV per atom above the lowest, with another gap and another ranking of the magnetic orders. In our tests, r²SCAN's volumes for metals with moments on uranium ran from 4% too small to 7% too large.", "DFT can miss strong correlation in the 5f bands of uranium, so the real states at the Fermi level may be quite different.", "r²SCAN can give a metal moments that are too large, or that the real one lacks, and can choose the wrong order."], "caution": "The crystal's structure or ground state is in some doubt; see the notes after the results.", "values": {"plasma_frequency_eV": 3.62, "rms_fermi_velocity_1e5_m_per_s": 3.42, "resistivity_times_mean_free_path_1e-16_ohm_m2": 14.3, "lowest_plasma_frequency_eV": 3.35, "highest_plasma_frequency_eV": 3.75, "resistivity_times_mean_free_path_along_best_axis_1e-16_ohm_m2": 13.8, "resistivity_times_mean_free_path_along_worst_axis_1e-16_ohm_m2": 15.4}, "structure": {"cell": {"a": 5.684, "c": 4.06}, "sites": [["U", "1a", 0, 0, 0], ["Pd", "1c", 0.5, 0.5, 0], ["Pt", "2f", 0, 0.5, 0], ["Pt", "4k", 0.2514, 0.2514, 0.5]], "relaxed_in": "r²SCAN", "starting_structure": "a calculated one from the Alexandria database"}, "ground_state": {"method": "r²SCAN", "program": "dft", "energy_above_hull_meV_per_atom": 6, "magnetic_order": "antiferromagnetic"}, "notes_on_the_results": {"notes": ["The plasma frequency is 3.75 eV in the ab plane and 3.35 along c, with a root mean square of 3.62. On their own k-mesh, these sums have 0.70 states per eV and atom at the Fermi level.", "The resistivity times λ is 13.8 × 10⁻¹⁶ Ω m² in the ab plane and 15.4 along c, with a harmonic mean of 14.3.", "The remaining notes are on the crystal's structure and ground state.", "The ground state's moments on uranium are the spins alone, without the orbital moments that spin–orbit coupling brings. The real moments on uranium, and their order, may be quite different, and in many such metals they vanish.", "Spin–orbit coupling takes the ground state's density of states at the Fermi level from 0.72 to 0.94 per eV per atom. So large a change may come from a sharp peak, and is then unreliable.", "Spin–orbit coupling takes the ground state's largest spin moment from 1.07 to 0.39 μB."]}, "run_times": {"this_property": ["r²SCAN single point with band energies, 19 runs (16 atoms, 360 k-points, spin-polarised): from 48 s (bands at 150 k-points) to 3.3 min (bands at 320 k-points) on 16 vCPUs (Intel Xeon), summing to 45 min.", "BoltzTraP2, band interpolation and Boltzmann transport, 5 runs (16 atoms, 24 bands): from 6 s (64 irreducible k-points) to 39 s (2,376 irreducible k-points) on 4 vCPUs, summing to 69 s.", "Together these used 12 vCPU-hours."]}}